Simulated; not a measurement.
{"formula": "TiPt2Cu", "space_group": "Pmmn", "property": "plasma frequency and Fermi velocity", "method": {"name": "r²SCAN", "program": "The DFT code and BoltzTraP2 26.3.1", "known_error": "In our tests on 28 metals, its plasma frequencies missed the measured ones by 13% in the median and were mostly too high, most of all in the magnets Fe and FeSn, at 1.7 and 2.6 times the measured."}, "notes": ["BoltzTraP2 interpolated the bands from 300 irreducible k-points. The sums over the Fermi surface are at 300 K, without spin–orbit coupling. The plasma frequency is Drude's, unscreened. All electrons are taken to have one mean free path λ, which isn't calculated. Correlations that make electrons heavier are left out."], "caution": "The crystal's structure or ground state is in some doubt; see the notes after the results.", "structure": {"origin_choice": 2, "cell": {"a": 4.449, "b": 5.486, "c": 4.679}, "sites": [["Ti", "2a", 0.25, 0.25, 0.1653], ["Pt", "4e", 0.25, 0.0007, 0.6853], ["Cu", "2b", 0.25, 0.75, 0.1813]], "relaxed_in": "r²SCAN", "starting_structure": "a calculated one from the Alexandria database"}, "values": {"plasma_frequency_eV": 4.65, "rms_fermi_velocity_1e5_m_per_s": 5.39, "resistivity_times_mean_free_path_1e-16_ohm_m2": 13.3, "lowest_plasma_frequency_eV": 3.33, "highest_plasma_frequency_eV": 5.54, "resistivity_times_mean_free_path_along_best_axis_1e-16_ohm_m2": 9.86, "resistivity_times_mean_free_path_along_worst_axis_1e-16_ohm_m2": 26.0}, "ground_state": {"method": "r²SCAN", "program": "dft", "energy_above_hull_meV_per_atom": 17, "magnetic_order": "none"}, "notes_on_the_results": {"notes": ["The plasma frequency is 5.54 eV along a, 4.79 along b and 3.33 along c, with a root mean square of 4.65. On their own k-mesh, these sums have 0.41 states per eV and atom at the Fermi level.", "The resistivity times λ is 9.86 × 10⁻¹⁶ Ω m² along a, 11.7 along b and 26.0 along c, with a harmonic mean of 13.3.", "The remaining notes are on the crystal's structure and ground state.", "The crystal lies 17 meV per atom above another structure of this formula, one from Alexandria in space group I4/mmm."]}, "run_times": {"this_property": ["r²SCAN single point with band energies (8 atoms, 360 k-points, bands at 112 k-points): 18 s on 4 vCPUs (Intel Xeon).", "r²SCAN single point with band energies, 2 runs (8 atoms, 360 k-points): 16 s (bands at 300 k-points) and 21 s (bands at 320 k-points) on 16 vCPUs (Intel Xeon).", "BoltzTraP2, band interpolation and Boltzmann transport, 2 runs (8 atoms): 5 s (5 bands, 112 irreducible k-points) and 6 s (6 bands, 300 irreducible k-points) on 4 vCPUs (AMD EPYC).", "Together these used 12 vCPU-minutes."]}}